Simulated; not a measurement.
{"formula": "C16H36Ag2N4O5", "space_group": "C2", "property": "effective masses", "method": {"name": "r²SCAN+rVV10 without spin–orbit coupling or phonons, as the bare bands' conductivity masses, averaged over each edge's carriers at 300 K", "program": "The DFT code and BoltzTraP2 26.3.1", "known_error": "We have no test on bands as narrow as its holes', whose masses depend strongly on the functional, and whose real carriers often hop as small polarons, while in our tests the electrons' masses of 12 semiconductors were 8% off HSE06's."}, "notes": ["A carrier's mass is the harmonic mean over directions.", "The distance to the next band is the least at one k-point, among the states within 0.1 eV of the edge.", "Values are capped at 50 mₑ. A heavier mass is only rough, and the interpolation's noise can make it far too light.", "Coordinates of k are in the reciprocal axes of the conventional cell.", "The remaining notes are on the crystal's structure and ground state.", "r²SCAN+rVV10 puts Cu's and Ag's filled d levels too high, so such a compound's gap is typically 0.6 to 1.1 eV too narrow, and can close."], "structure": {"cell": {"a": 19.713, "b": 5.146, "c": 13.553, "beta": 128.69}, "sites": [["Ag", "4c", 0.1675, -0.0044, 0.0795], ["C", "4c", 0.0065, 0.5055, 0.272], ["C", "4c", 0.0358, 0.2846, 0.8228], ["C", "4c", 0.1046, 0.0116, 0.5427], ["C", "4c", 0.1433, 0.1462, 0.6682], ["C", "4c", 0.172, 0.9889, 0.5221], ["C", "4c", 0.2087, 0.4789, 0.2439], ["C", "4c", 0.2246, 0.0069, 0.778], ["C", "4c", 0.2479, 0.3439, 0.3687], ["O", "2a", 0, 0.7914, 0], ["O", "4c", 0.0122, 0.1321, 0.1726], ["O", "4c", 0.1179, 0.271, 0.8951], ["N", "4c", 0.1321, 0.3356, 0.1389], ["N", "4c", 0.2369, 0.6447, 0.102], ["H", "4c", -0.0092, 0.6767, 0.7735], ["H", "4c", 0.0034, 0.9075, 0.0603], ["H", "4c", 0.0321, 0.5589, 0.6986], ["H", "4c", 0.0476, 0.1185, 0.465], ["H", "4c", 0.0727, 0.4562, 0.354], ["H", "4c", 0.0817, 0.8169, 0.5426], ["H", "4c", 0.0922, 0.4603, 0.0655], ["H", "4c", 0.0966, 0.1554, 0.6863], ["H", "4c", 0.096, 0.2746, 0.1655], ["H", "4c", 0.1443, 0.8962, 0.4315], ["H", "4c", 0.1605, 0.3477, 0.6655], ["H", "4c", 0.1892, 0.6775, 0.2479], ["H", "4c", 0.1916, 0.185, 0.5175], ["H", "4c", 0.1952, 0.5243, 0.0269], ["H", "4c", 0.1983, 0.331, 0.3811], ["H", "4c", 0.2062, 0.8081, 0.7842], ["H", "4c", 0.214, 0.1913, 0.9014], ["H", "4c", 0.2352, 0.6432, 0.6359]], "relaxed_in": "r²SCAN+rVV10", "starting_structure": "a measured one from the Crystallography Open Database"}, "values": {"electron_mass_mₑ": 1.9, "electron_masses_by_direction_mₑ": {"along b": 1.3, "normal to the ab plane": 1.4, "along a": 12}, "electron_density_of_states_mass_mₑ": 2.0, "effective_density_of_conduction_states_at_300_K_per_cm3": 7.1e+19, "conduction_bottom_at": "zone-boundary point k = (1, 0, 0)", "distance_to_the_next_conduction_band_eV": 0.1, "hole_mass_mₑ": 6.8, "hole_masses_by_direction_mₑ": {"along b": 2.3, "along a": "over 50", "normal to the ab plane": "over 50"}, "hole_density_of_states_mass_mₑ": 8.8, "effective_density_of_valence_states_at_300_K_per_cm3": 6.6e+20, "valence_top_at": "zone-boundary point k = (0.5, 0.5, −0.5)", "distance_to_the_next_valence_band_eV": 0.05}, "ground_state": {"method": "r²SCAN+rVV10", "program": "dft", "energy_above_hull_meV_per_atom": 95, "magnetic_order": "none"}, "notes_on_the_results": {"notes": ["Holes, whose edge lies at the zone-boundary point k = (0.5, 0.5, −0.5): 2.29 mₑ along b, 500 along a and 5900 normal to the ab plane, with a harmonic mean of 6.82. Their density-of-states mass, with all bands and valleys, is 8.81 mₑ. At the edge's own wavevector, the next band lies 0.09 eV lower. Among the states within 0.1 eV of the edge, that vertical distance falls to about 0.05 eV."]}, "run_times": {"this_property": ["r²SCAN+rVV10 single point with band energies, 5 runs (63 atoms, 24 k-points): from 25 s (bands at 36 k-points) to 2.0 min (bands at 320 k-points) on 16 vCPUs (AMD EPYC), summing to 6.2 min.", "BoltzTraP2, band interpolation and Boltzmann transport (63 atoms, 5 bands, 339 irreducible k-points): 3 s on 4 vCPUs (Intel Xeon).", "Together these used 99 vCPU-minutes."]}}